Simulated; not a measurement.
{"formula": "Pd6Cu3Ag2", "space_group": "R-3m", "property": "relaxed structure and formation energy", "method": {"name": "r²SCAN", "program": "dft", "known_error": "On alloys and other crystals with few anions or none in our tests, it missed measured formation enthalpies by 0.05 eV per atom and volumes by 1.5% on average. Its competing phases and elements may have used any of our builds. Put on one zero, their energies agreed within 0.13 meV per atom in nine of ten, but about one magnetic run in fifty ended in another state."}, "notes": ["A learned potential took the relaxation's first steps, and DFT finished it. No distortion of lower symmetry was looked for, except any that an order of spins or orbitals brings, so the crystal may be unstable against one.", "The hull is built from a list of measured and predicted phases of these elements, in the same method. Most of those were relaxed by a learned potential and then loosely by DFT, which in a few left the potential's cell as it was.", "In our tests the cohesive energies of 22 transition metals missed by 0.4 eV per atom on average, and a compound carries its elements' errors in proportion.", "The states at the Fermi level are averaged over about 0.1 eV.", "A label such as Pd1 counts that element's sites, in the structure's order.", "The formation energy is relative to fcc Pd (ferromagnetic in r²SCAN, unlike the real metal; the moments lower that metal by about 10 meV per Pd atom), fcc Cu and fcc Ag.", "Our list of phases has no other structure of this formula, so none was compared."], "structure": {"cell": {"a": 2.757, "c": 72.532}, "sites": [["Pd", "6c", 0, 0, 0.0858], ["Pd", "6c", 0, 0, 0.1826], ["Pd", "6c", 0, 0, 0.362], ["Cu", "3a", 0, 0, 0], ["Cu", "6c", 0, 0, 0.276], ["Ag", "6c", 0, 0, 0.4518]], "relaxed_in": "r²SCAN", "before_relaxation": {"source": "a calculated one from the Alexandria database", "space_group": "R-3m", "cell": {"a": 2.791, "c": 73.533}, "sites": [["Pd", "6c", 0, 0, 0.0859], ["Pd", "6c", 0, 0, 0.1824], ["Pd", "6c", 0, 0, 0.362], ["Cu", "3a", 0, 0, 0], ["Cu", "6c", 0, 0, 0.276], ["Ag", "6c", 0, 0, 0.4519]]}}, "values": {"formation_energy_eV_per_atom": -0.063, "energy_above_hull_meV_per_atom": 33, "cohesive_energy_eV_per_atom": 3.88, "band_gap_eV": 0.0, "states_at_fermi_level_per_eV_per_atom": 0.56, "unenhanced_sommerfeld_coefficient_mJ_per_K2_per_mol_of_atoms": 1.31, "density_g_per_cm3": 10.9, "volume_Å3_per_atom": 14.47, "magnetic_order": "none", "dimensions_of_bonding": 3, "is_polar": false, "nearest_neighbours_Å": {"Pd–Cu": 2.61, "Ag–Ag": 2.76, "Pd–Pd": 2.76}, "neighbours": {"Pd1": "3 Cu at 2.61 Å, 6 Pd at 2.76 Å and 3 Ag at 2.85 Å [cuboctahedron]", "Pd2": "9 Pd (6 at 2.76 and 3 at 2.80 Å) and 3 Ag at 2.84 Å [cuboctahedron]", "Pd3": "6 Cu at 2.62 Å and 6 Pd at 2.76 Å [cuboctahedron]", "Cu1": "6 Pd at 2.62 Å and 6 Cu at 2.76 Å [cuboctahedron]", "Cu2": "6 Pd (3 at 2.61 and 3 at 2.62 Å) and 6 Cu at 2.76 Å [cuboctahedron]", "Ag": "6 Ag at 2.76 Å and 6 Pd (3 at 2.84 and 3 at 2.85 Å) [cuboctahedron]"}, "lowest_mixture_of_other_formulas": [{"formula": "PdCu", "space_group": "Pm-3m", "share_of_atoms": 0.545, "formation_energy_eV_per_atom": -0.124, "structure_is_from": "the Materials Project"}, {"formula": "PdAg", "space_group": "R-3m", "share_of_atoms": 0.364, "formation_energy_eV_per_atom": -0.076, "structure_is_from": "the Materials Project"}, {"formula": "Pd", "share_of_atoms": 0.091}], "energy_above_that_mixture_meV_per_atom": 33}, "notes_on_the_results": {"notes": ["No lower state came from starting with parallel or opposed spins."]}, "run_times": {"relaxation_and_ground_state": ["The learned potential PET-MAD, first guess at the structure, which DFT may not use (11 atoms): 12 s on 4 vCPUs (AMD EPYC).", "r²SCAN single point, 10 runs (11 atoms): from 10 s (256 k-points, light settings) to 42 s (256 k-points, spin-polarised, light settings) on 4 vCPUs (Intel Xeon), summing to 4.4 min.", "r²SCAN single point, 3 runs (22 atoms, spin-polarised, light settings): from 18 s (169 k-points) to 42 s (196 k-points) on 16 vCPUs (AMD EPYC), summing to 96 s.", "r²SCAN relaxation (11 atoms, 289 k-points, 7 steps): 9 s on 16 vCPUs (AMD EPYC).", "r²SCAN single point with band energies (11 atoms, 361 k-points, bands at 151 k-points): 10 s on 16 vCPUs (AMD EPYC).", "Together these used 49 vCPU-minutes."]}}